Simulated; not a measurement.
{"formula": "LaCoZnGa2", "space_group": "P4/mmm", "property": "optical response and colour of a metal", "method": {"name": "r²SCAN", "program": "dft", "known_error": "In our tests on 21 metals, its reflectance near 633 nm missed the measured one by 4 percentage points in the median, but by 19 to 28 in copper, TiN and AuAl₂, and in an earlier test by 38 in VN."}, "notes": ["The spectrum is that of independent particles, without local fields or spin–orbit coupling. The free electrons' damping isn't calculated, but taken as 0.1 eV. The transitions between bands are smeared by 0.1 eV, and their lifetimes, which would smooth peaks and dips, are left out.", "A reflectance is a flat surface's at normal incidence, and the colour is that of its mirror reflection in daylight. They and ε are means over polarisations. The film is free-standing and has that mean ε, and the sunlight is AM1.5G. The sphere is far smaller than the wavelength, and a value for a range is a mean over photon energy. The dip is the lowest clear local minimum from 390 to 750 nm, and its place is only rough.", "These are the figures of the magnetic order that is given, and can change much with that order. The plasma energy and colour can be far off if the moments are false. r²SCAN misplaces the f levels of La, so the transitions from or to them are unreliable.", "The lowest plasmon is taken as the first energy at which ε₁ rises through zero with an ε₂ under 2, or under 5 if that zero is sharp. The strongest peak of energy loss can lie far higher. Over 8 eV ε₁ often grazes zero, so the plasmon can be many eV wide, and another zero could have counted. Its energy hasn't been tested against measurement.", "The remaining notes are on the crystal's structure and ground state.", "r²SCAN puts the magnetic metals Cr, Fe and Co too low in energy beside many of their compounds, so one that has been made can seem unstable, most of all where that element is among its competing phases."], "caution": "The crystal's structure or ground state is in some doubt; see the notes after the results.", "structure": {"cell": {"a": 4.554, "c": 4.626}, "sites": [["La", "1a", 0, 0, 0], ["Co", "1d", 0.5, 0.5, 0.5], ["Zn", "1c", 0.5, 0.5, 0], ["Ga", "2e", 0, 0.5, 0.5]], "relaxed_in": "r²SCAN", "starting_structure": "a calculated one from the Alexandria database"}, "values": {"unscreened_plasma_energy_of_free_electrons_eV": 1.53, "least_unscreened_plasma_energy_over_polarisations_eV": 1.16, "polarisation_of_plasmon_and_onset": "across c", "lowest_plasmon_eV": 13.42, "interband_onset_eV": null, "reflectance_percent": {"450 nm": 50, "550 nm": 48, "633 nm": 50, "650 nm": 51}, "permittivity_at_633_nm": {"ε1": 5.8, "ε2": 20}, "dip_in_reflectance": {"wavelength_nm": 480, "reflectance_percent": 46}, "interband_ε2": {"0.5 eV": 35, "0.75 eV": 36, "1 eV": 28, "1.25 eV": 26, "1.5 eV": 22, "2 eV": 19, "3 eV": 19, "5 eV": 8.8}, "colour_CIELAB": {"L*": 75, "a*": 2, "b*": -1, "C*": 2}, "sunlight_absorbed_by_an_opaque_piece_percent": 48, "daylight_through_a_10_nm_film_percent": 24, "width_of_hyperbolic_range_eV": 0.0, "absorption_of_a_small_sphere_in_water_um2_per_um3": {"400 to 700 nm": 11, "700 to 1350 nm": 4.5}, "mean_interband_ε2_from_800_to_2500_nm": 29}, "ground_state": {"method": "r²SCAN", "program": "dft", "energy_above_hull_meV_per_atom": 127, "magnetic_order": "antiferromagnetic"}, "notes_on_the_results": {"notes": ["The free electrons' plasma energy is 1.53 eV (1.7 across c and 1.2 along c). The plasmon is given for light polarised across c, where the crystal conducts best. That polarisation's ε₁ first rises through zero at 0.17 eV, but with an ε₂ of 87 that is too damped to count as a plasmon. The lowest zero that is sharp, or has little loss, is the plasmon at 13.42 eV.", "For light polarised across c, the ε₂ of the transitions between bands is already over 1 at 0.3 eV, the lowest energy that is looked at, so no onset is given. A clear window, in which it stays under 1 just above the plasmon, is looked for only where the plasmon lies under 5 eV.", "At 633 nm, depending on the polarisation, it reflects 48% across c and 53% along c, a contrast of 5 points.", "The absorption of a small sphere of it in water has no strong, clear peak between 0.5 and 5 eV, but rises to 60 μm² per μm³ by 5 eV. The sphere's plasmon needs ε₁ near −3.5 and a small ε₂.", "From 2.87 eV to 3.47 eV, ε₁ is negative for one polarisation and positive for another. But to count as hyperbolic it has to be larger in size than ε₂ in both, and no such range is 0.05 eV wide. Within that stretch it comes nearest at 2.96 eV, where ε is −1.8 + 20i across c and 6.9 + 19i along c.", "The remaining notes are on the crystal's structure and ground state.", "Only some starts reach its moments, and DFT often gives such a metal moments that the real one lacks, so this one's may not be real."]}, "run_times": {"this_property": ["r²SCAN single point with independent-particle optics (10 atoms, 486 k-points, 157 bands, k·p interpolation between the k-points, spin-polarised): 68 s on 16 vCPUs (AMD EPYC)."]}}